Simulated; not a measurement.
{"formula": "Ca3Ag4Si2", "space_group": "C2/m", "property": "optical response and colour of a metal", "method": {"name": "r²SCAN", "program": "dft", "known_error": "In our tests on 21 metals, its reflectance near 633 nm missed the measured one by 4 percentage points in the median, but by 19 to 28 in copper, TiN and AuAl₂, and in an earlier test by 38 in VN."}, "notes": ["The spectrum is that of independent particles, without local fields or spin–orbit coupling. The free electrons' damping isn't calculated, but taken as 0.1 eV. The transitions between bands are smeared by 0.1 eV, and their lifetimes, which would smooth peaks and dips, are left out.", "A reflectance is a flat surface's at normal incidence, and the colour is that of its mirror reflection in daylight. They and ε are means over polarisations. The film is free-standing and has that mean ε, and the sunlight is AM1.5G. The sphere is far smaller than the wavelength, and a value for a range is a mean over photon energy.", "r²SCAN puts the filled d bands of Ag too high, so any transitions from them begin too low, in a true metal by some tenths of an eV.", "The lowest plasmon is taken as the first energy at which ε₁ rises through zero with an ε₂ under 2, or under 5 if that zero is sharp. The strongest peak of energy loss can lie far higher. Over 8 eV ε₁ often grazes zero, so the plasmon can be many eV wide, and another zero could have counted. Its energy hasn't been tested against measurement."], "structure": {"cell": {"a": 10.951, "b": 4.493, "c": 8.67, "beta": 107.79}, "sites": [["Ca", "2a", 0, 0, 0], ["Ca", "4i", 0.3296, 0, 0.3405], ["Ag", "4i", 0.0557, 0, 0.3756], ["Ag", "4i", 0.2929, 0, 0.9387], ["Si", "4i", 0.4052, 0, 0.723]], "relaxed_in": "r²SCAN", "starting_structure": "a calculated one from the Alexandria database"}, "values": {"unscreened_plasma_energy_of_free_electrons_eV": 3.37, "least_unscreened_plasma_energy_over_polarisations_eV": 2.21, "polarisation_of_plasmon_and_onset": "in the direction in which the crystal conducts best", "lowest_plasmon_eV": 11.48, "interband_onset_eV": null, "reflectance_percent": {"450 nm": 56, "550 nm": 62, "633 nm": 58, "650 nm": 57}, "permittivity_at_633_nm": {"ε1": -3.9, "ε2": 21}, "interband_ε2": {"0.5 eV": 54, "0.75 eV": 30, "1 eV": 24, "1.25 eV": 18, "1.5 eV": 18, "2 eV": 20, "3 eV": 5.6, "5 eV": 5.2}, "plasmonic_quality_−ε1/ε2_at_633_nm": 0.19, "colour_CIELAB": {"L*": 82, "a*": -4, "b*": 5, "C*": 6}, "sunlight_absorbed_by_an_opaque_piece_percent": 41, "daylight_through_a_10_nm_film_percent": 28, "width_of_hyperbolic_range_eV": 0.0, "absorption_of_a_small_sphere_in_water_um2_per_um3": {"400 to 700 nm": 28, "700 to 1350 nm": 6.4}, "mean_interband_ε2_from_800_to_2500_nm": 26}, "ground_state": {"method": "r²SCAN", "program": "dft", "energy_above_hull_meV_per_atom": 74, "magnetic_order": "none"}, "notes_on_the_results": {"notes": ["The free electrons' plasma energy is 3.37 eV (3.9 at 9° from c, 3.7 along b and 2.2 nearly perpendicular to the bc plane). The plasmon is given for light polarised in the direction in which the crystal conducts best. That polarisation's ε₁ first rises through zero at 3.68 eV, but with an ε₂ of 3.4 that is too damped to count as a plasmon. With such a loss a zero counts only if its width is under a fifth of its energy, and this one's width is 1.18 eV. The lowest zero that is sharp, or has little loss, is the plasmon at 11.48 eV.", "Up to 8 eV, the mean ε₂ of the transitions between bands has a local peak of 5.9 at 4.6 eV. For light polarised in the direction in which the crystal conducts best, the ε₂ of the transitions between bands is already over 1 at 0.3 eV, the lowest energy that is looked at, so no onset is given. A clear window, in which it stays under 1 just above the plasmon, is looked for only where the plasmon lies under 5 eV.", "At 633 nm, depending on the polarisation, the reflectance runs from 58 to 60%, a contrast of 3 points by the unrounded values.", "Between 0.5 and 5 eV, a small sphere of it in water absorbs with its most prominent peak at 3.36 eV, where its cross-section for each volume is 69 μm² per μm³ and ε is −2.3 + 4.2i for the polarisation that absorbs most. The sphere's plasmon needs ε₁ near −3.5 and a small ε₂.", "From 0.41 eV to 1.91 eV, ε₁ is negative for one polarisation and positive for another, and that is the widest of several such stretches. But to count as hyperbolic it has to be larger in size than ε₂ in both, and no such range is 0.05 eV wide. Within that stretch it comes nearest at 0.92 eV, where ε is −28 + 33i at 21° from c and 14 + 18i at 39° from a."]}, "run_times": {"this_property": ["r²SCAN single point with independent-particle optics (9 atoms, 375 k-points, 131 bands, k·p interpolation between the k-points): 52 s on 16 vCPUs (Intel Xeon)."]}}